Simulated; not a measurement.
{"formula": "Hf5Co2Pt", "space_group": "I4/mcm", "property": "Bader charges", "method": {"name": "r²SCAN, with Bader's analysis of the density", "program": "our DFT code", "known_error": "In our tests on over 100 crystals, our DFT code's and VASP's mean charges of an element differed by 0.01 e in the median, and by about 0.3 e at most, in perchlorates, where our DFT code's match a calculation with all the electrons."}, "notes": ["Sites are numbered by element in the order of the structure's list, and are given only where an element's atoms differ by 0.05 e or more.", "A Bader charge is not an oxidation state: in a salt it's usually smaller, and in an alloy it also counts how the atoms share the space.", "Our own script averages the atoms' charges, and gives any maximum of the density on a bond between two like atoms of a non-metal or metalloid to those atoms.", "Electrons between the atoms, as in an electride, count as an atom's unless the density has a maximum there.", "The values leave out spin–orbit coupling.", "The remaining notes are on the crystal's structure and ground state.", "r²SCAN puts the magnetic metals Cr, Fe and Co too low in energy beside many of their compounds, so one that has been made can seem unstable, most of all where that element is among its competing phases."], "values": {"mean_charges_e": {"Hf": 1.29, "Co": -1.82, "Pt": -2.82}, "charges_of_unlike_sites_e": {"Hf1": 1.13, "Hf2": 1.34}, "mean_basin_volumes_Å3": {"Hf": 15.5, "Co": 18.8, "Pt": 29.1}}, "structure": {"cell": {"a": 6.587, "c": 13.269}, "sites": [["Hf", "4c", 0, 0, 0], ["Hf", "16l", 0.1667, 0.6667, 0.1442], ["Co", "8h", 0.367, 0.867, 0], ["Pt", "4a", 0, 0, 0.25]], "relaxed_in": "r²SCAN", "starting_structure": "a calculated one from the Alexandria database"}, "ground_state": {"method": "r²SCAN", "program": "our DFT code", "energy_above_hull_meV_per_atom": 91, "magnetic_order": "none"}, "run_times": {"this_property": ["Our DFT code, r²SCAN single point with Bader charges (16 atoms, 392 k-points): 35 s on 16 vCPUs (Intel Xeon)."]}}